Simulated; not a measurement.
{"formula": "Rb2Cu3CoF12", "space_group": "P-1", "property": "magnetic ground state among collinear orders", "method": {"name": "r²SCAN+U (U = 3 eV on Cu and 2.3 eV on Co)", "program": "dft", "known_error": "On oxides and halides with a U in our tests, it told rightly whether a magnet has a net moment or is an antiferromagnet in 158 of 184, missed measured ordered moments by 0.3 μB on average, and gave an order to 10 of 11 that really have none. Its competing phases and elements may have used any of our builds. Put on one zero, their energies agreed within 0.13 meV per atom in nine of ten, but about one magnetic run in fifty ended in another state."}, "notes": ["The moments are spins alone, and a site's is that within a sphere whose radius is about 0.4 of its atom's shortest bond.", "A label such as Cu2 counts that element's sites, in the structure's order.", "In our tests on five chlorides and bromides, the gap in r²SCAN with a U was up to 1.5 eV too narrow. We have tested no fluoride, whose gap may be several eV too narrow.", "Where Cu is beyond divalent, the gap and the moments can be false: r²SCAN with a U gave both to LaCuO₃, whose films are paramagnetic metals (Wang et al., arXiv:2504.07369, 2025).", "With a U, an order of the d orbitals can distort a crystal far more than it really does."], "caution": "Some of these results are doubtful; see the notes after them.", "values": {"magnetic_order": "ferrimagnetic", "kind_of_order_is_decided_in_this_method": true, "net_moment_μB_per_formula_unit": 2.0, "magnetisation_T": 0.089, "site_moments_μB": {"Cu2": -0.84, "Cu3": -1.19, "Cu1": 0.77, "Co": 3.06, "F3": 0.16, "F4": -0.04, "F6": -0.13, "F5": -0.07}, "list_of_orders": [{"order": "the ground state's order (spins opposed in all of the Cu1–Cu3 pairs at 3.50 Å, all of the Cu1–Cu2 pairs at 3.55 Å, all of the Co–Cu2 pairs at 3.59 Å and all of the Co–Cu3 pairs at 3.64 Å)", "energy_meV_per_magnetic_atom": -51}, {"order": "spins opposed in all of the Cu1–Cu3 pairs at 3.50 Å, half of the Cu1–Cu2 pairs at 3.55 Å, half of the Co–Cu2 pairs at 3.59 Å and all of the Co–Cu3 pairs at 3.64 Å", "energy_meV_per_magnetic_atom": -43}, {"order": "spins opposed in half of the Cu1–Cu3 pairs at 3.50 Å, half of the Cu1–Cu2 pairs at 3.55 Å, all of the Co–Cu2 pairs at 3.59 Å and all of the Co–Cu3 pairs at 3.64 Å", "energy_meV_per_magnetic_atom": -40}, {"order": "Co opposed to Cu (spins opposed in none of the Cu1–Cu3 pairs at 3.50 Å, none of the Cu1–Cu2 pairs at 3.55 Å, all of the Co–Cu2 pairs at 3.59 Å and all of the Co–Cu3 pairs at 3.64 Å)", "energy_meV_per_magnetic_atom": -32}, {"order": "parallel spins", "energy_meV_per_magnetic_atom": 0}]}, "structure": {"cell": {"a": 7.009, "b": 7.095, "c": 7.17, "alpha": 118.16, "beta": 91.19, "gamma": 118.7}, "sites": [["Rb", "2i", 0.4145, 0.2929, 0.6575], ["Cu", "1a", 0, 0, 0], ["Cu", "1c", 0, 0.5, 0], ["Cu", "1d", 0.5, 0, 0], ["Co", "1g", 0, 0.5, 0.5], ["F", "2i", 0.0879, 0.6337, 0.3079], ["F", "2i", 0.1025, 0.2523, 0.9366], ["F", "2i", 0.1312, 0.3206, 0.3877], ["F", "2i", 0.3019, 0.8107, 0.707], ["F", "2i", 0.3154, 0.1204, 0.1196], ["F", "2i", 0.3397, 0.7184, 0.0268]], "relaxed_in": "r²SCAN+U (U = 3 eV on Cu and 2.3 eV on Co)", "starting_structure": "a calculated one from the Alexandria database"}, "ground_state": {"method": "r²SCAN+U", "program": "dft", "energy_above_hull_meV_per_atom": 0}, "notes_on_the_results": {"notes": ["By their coarse meshes of k-points, the list's energies can be several meV off.", "The crystal's relaxation moved far from the starting structure.", "The crystal's relaxation began in space group R-3m with 18 atoms in the primitive cell, and didn't keep that symmetry.", "Spins are opposed in all of the Cu1–Cu3 pairs at 3.50 Å and in all of the Cu1–Cu2 pairs at 3.55 Å. The pairs that F bridges at over 140° are Co–F–Cu at 3.64 Å (142°), all opposed.", "This is the lowest state found from 45 collinear starts. The list's distances and energies, per Cu or Co atom, are from rougher runs with fewer k-points, on one structure close to the final one. With the two compared states relaxed and with the full k-points, this state lies 44 meV per Cu or Co atom below parallel spins. The list leaves out further states, from −38 up.", "Parallel spins gain 20 meV per Cu or Co atom by a distortion that changes the crystal's symmetry, to which an opposed order led, and the comparison allows for that.", "The electrons with a U may settle in several states, and this is the lowest that a search found in this cell. The orbitals with a U have less symmetry than the starting structure, and the atoms were free to follow. A run that starts from free atoms' orbitals, with high parallel spins, ends instead in a metal. That lies 3 meV per atom above the lowest state that a search of the orbitals finds, with both on a starting guess that a learned potential had relaxed and DFT hadn't."]}}